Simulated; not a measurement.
{"formula": "C18H12N2O6", "space_group": "P-1", "property": "spin–orbit splittings at the band edges", "method": {"name": "r²SCAN with spin–orbit coupling", "program": "dft", "known_error": "In our tests on 11 semiconductors with no atom heavier than tellurium, r²SCAN's split-off energies were typically 5% under the measured ones (in Carrier and Wei, arXiv:cond-mat/0403409), while its gaps are usually too narrow, and its spin splittings have had only one test against measurement (Sakano et al., arXiv:1205.3005)."}, "notes": ["The bands, and so the gap, were made self-consistent with spin–orbit coupling, with no atom moved.", "The crystal has an inversion, which with time reversal keeps every level twofold, so no band's spins are split.", "Coordinates of k are in the reciprocal axes of the conventional cell.", "The remaining notes are on the crystal's structure and ground state.", "In a crystal of molecules, the gap in r²SCAN+rVV10 was typically 35 to 45% narrower than by G₀W₀ in our tests."], "values": {"r²SCAN_gap_without_the_coupling_eV": 2.2, "r²SCAN_gap_with_the_coupling_eV": 2.2, "valence_top_at": "zone-boundary point k = (0.5, 0, 0)", "conduction_bottom_at": "Γ", "valence_spin_splitting_meV": 0, "valence_spin_splitting_coefficient_α_eV_Å": 0, "conduction_spin_splitting_meV": 0, "conduction_spin_splitting_coefficient_α_eV_Å": 0}, "structure": {"cell": {"a": 6.996, "b": 10.161, "c": 11.537, "alpha": 92.72, "beta": 103.68, "gamma": 110.38}, "sites": [["C", "2i", 0.0157, 0.4998, 0.1228], ["C", "2i", 0.0654, 0.4089, 0.9389], ["C", "2i", 0.0482, 0.0935, 0.6049], ["C", "2i", 0.0797, 0.4096, 0.0609], ["C", "2i", 0.1507, 0.9491, 0.4764], ["C", "2i", 0.1955, 0.042, 0.5798], ["C", "2i", 0.2824, 0.9829, 0.0811], ["C", "2i", 0.2979, 0.2443, 0.2979], ["C", "2i", 0.3003, 0.3482, 0.2226], ["C", "2i", 0.3134, 0.8842, 0.7576], ["C", "2i", 0.3478, 0.9173, 0.1762], ["C", "2i", 0.3782, 0.4877, 0.6426], ["C", "2i", 0.3813, 0.592, 0.5683], ["C", "2i", 0.3803, 0.8179, 0.852], ["C", "2i", 0.42, 0.1151, 0.068], ["C", "2i", 0.45, 0.0174, 0.7447], ["C", "2i", 0.4587, 0.274, 0.4025], ["C", "2i", 0.4622, 0.4824, 0.2516], ["H", "2i", 0.0273, 0.4984, 0.218], ["H", "2i", 0.1196, 0.3388, 0.8934], ["H", "2i", 0.0889, 0.1641, 0.6877], ["H", "2i", 0.1284, 0.9329, 0.0174], ["H", "2i", 0.1584, 0.8327, 0.6948], ["H", "2i", 0.1704, 0.1412, 0.2722], ["H", "2i", 0.2686, 0.9097, 0.4597], ["H", "2i", 0.248, 0.8139, 0.1897], ["H", "2i", 0.2494, 0.3855, 0.6173], ["H", "2i", 0.2798, 0.7147, 0.865], ["H", "2i", 0.4613, 0.1963, 0.463], ["H", "2i", 0.4646, 0.561, 0.1912], ["O", "2i", 0.0945, 0.4361, 0.4226], ["O", "2i", 0.1428, 0.3081, 0.1178], ["O", "2i", 0.1829, 0.1212, 0.8941], ["O", "2i", 0.2021, 0.6588, 0.4019], ["O", "2i", 0.3989, 0.0933, 0.657], ["O", "2i", 0.4768, 0.3028, 0.9599], ["N", "2i", 0.2155, 0.5604, 0.4574], ["N", "2i", 0.3562, 0.1841, 0.968]], "relaxed_in": "r²SCAN+rVV10", "starting_structure": "a measured one from the Crystallography Open Database"}, "ground_state": {"method": "r²SCAN+rVV10", "program": "dft", "energy_above_hull_meV_per_atom": 423, "magnetic_order": "none"}, "notes_on_the_results": {"notes": ["Without the coupling, neither edge is a threefold level that lies clear of the other bands, so no split-off energy is given.", "The remaining notes are on the crystal's structure and ground state.", "Its volume ends 7% smaller than in the measured structure from which it began. The calculation leaves out thermal and zero-point expansion."]}, "run_times": {"this_property": ["r²SCAN single point, 2 runs (76 atoms): 16 s (18 k-points) and 31 s (60 k-points) on 16 vCPUs.", "r²SCAN single point with band energies, 2 runs (76 atoms, 18 k-points): 24 s (bands at 75 k-points) and 27 s (bands at 67 k-points) on 16 vCPUs (AMD EPYC).", "r²SCAN+SOC single point with band energies (76 atoms, 18 k-points, with a search for the band edges over many further k-points): 28 s on 16 vCPUs (AMD EPYC).", "Together these used 34 vCPU-minutes."]}}